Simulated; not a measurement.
{"formula": "ScRu4Sn3", "space_group": "I4/mmm", "property": "electric field gradients and quadrupole couplings", "method": {"name": "r²SCAN", "program": "dft", "known_error": "In our tests on 74 crystals, 83 quadrupole couplings of various elements lay typically 10% from the measured ones, and within 25% four times in five, though small ones can be far off."}, "notes": ["The gradients are for atoms at rest. Vzz is the tensor's principal value of largest size. A coupling is the size of eQVzz/h, for the isotope's tabulated quadrupole moment Q (Stone, IAEA, INDC(NDS)-0833, 2021). A site's number counts its element's sites in the structure's order.", "Spin–orbit coupling is left out, which can move the gradients at and beside Sn. In our tests it moved some heavy elements' by next to nothing, and Bi's in Bi₂Se₃ by over half."], "caution": "Some of these results are doubtful; see the notes after them.", "structure": {"cell": {"a": 4.514, "c": 12.753}, "sites": [["Sc", "2a", 0, 0, 0], ["Ru", "8g", 0, 0.5, 0.1287], ["Sn", "2b", 0, 0, 0.5], ["Sn", "4e", 0, 0, 0.2469]], "relaxed_in": "r²SCAN", "starting_structure": "a calculated one from the Alexandria database"}, "values": {"sites": {"Sc": {"Vzz_1e21_V_per_m2": -0.43, "asymmetry": 0.0, "Vzz_axis": "along c", "isotope": "45Sc", "quadrupole_coupling_size_MHz": 2.3, "highest_NQR_line_MHz": 0.492}, "Ru": {"Vzz_1e21_V_per_m2": 0.9, "asymmetry": 0.07, "isotope": "101Ru", "quadrupole_coupling_size_MHz": 10.0, "highest_NQR_line_MHz": 3.01}, "Sn1": {"Vzz_1e21_V_per_m2": 9.38, "asymmetry": 0.0}, "Sn2": {"Vzz_1e21_V_per_m2": -4.17, "asymmetry": 0.0}}}, "ground_state": {"method": "r²SCAN", "program": "dft", "energy_above_hull_meV_per_atom": 0, "magnetic_order": "none"}, "notes_on_the_results": {"notes": ["At Ru, Sn1 and Sn2, a coarser mesh of k-points may change the gradient by up to a quarter, or by 0.04 × 10²¹ V/m² where it is small."]}, "run_times": {"this_property": ["r²SCAN single point with electric field gradients (8 atoms, 3,087 k-points): 13 s on 16 vCPUs (AMD EPYC).", "r²SCAN single point with electric field gradients (8 atoms, 1,600 k-points): 17 s on 4 vCPUs (AMD EPYC).", "Together these used 4.6 vCPU-minutes."]}}